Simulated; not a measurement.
{"formula": "CeAgSb2", "space_group": "P4/nmm", "property": "Bader charges", "method": {"name": "r²SCAN+rVV10, with Bader's analysis of the density", "program": "our DFT code", "known_error": "In our tests on over 100 crystals, our DFT code's and VASP's mean charges of an element differed by 0.01 e in the median, and by about 0.3 e at most, in perchlorates, where our DFT code's match a calculation with all the electrons."}, "notes": ["Sites are numbered by element in the order of the structure's list, and are given only where an element's atoms differ by 0.05 e or more.", "A Bader charge is not an oxidation state: in a salt it's usually smaller, and in an alloy it also counts how the atoms share the space.", "Our own script averages the atoms' charges, and gives any maximum of the density on a bond between two like atoms of a non-metal or metalloid to those atoms.", "Electrons between the atoms, as in an electride, count as an atom's unless the density has a maximum there.", "The values leave out spin–orbit coupling.", "The remaining notes are on the crystal's structure and ground state.", "r²SCAN leaves the 4f electron of trivalent Ce at the Fermi level, which can make an insulator a metal. A partly filled 4f shell has several states in r²SCAN, and a calculation can end in one that is up to 0.1 eV per atom above the lowest.", "r²SCAN+rVV10 can give a metal moments that are too large, or that the real one lacks, and can choose the wrong order."], "caution": "The crystal's structure or ground state is in some doubt; see the notes after the results.", "structure": {"origin_choice": 2, "cell": {"a": 4.359, "c": 10.762}, "sites": [["Ce", "2c", 0.25, 0.25, 0.2634], ["Ag", "2a", 0.75, 0.25, 0], ["Sb", "2b", 0.75, 0.25, 0.5], ["Sb", "2c", 0.25, 0.25, 0.8263]], "relaxed_in": "r²SCAN+rVV10", "starting_structure": "a measured one from the Crystallography Open Database"}, "values": {"mean_charges_e": {"Ce": 1.49, "Ag": -0.16, "Sb": -0.66}, "charges_of_unlike_sites_e": {"Sb1": -0.55, "Sb2": -0.78}, "mean_basin_volumes_Å3": {"Ce": 21.8, "Ag": 20.1, "Sb": 30.2}}, "ground_state": {"method": "r²SCAN+rVV10", "program": "our DFT code", "energy_above_hull_meV_per_atom": 0, "magnetic_order": "antiferromagnetic", "kind_of_order_is_decided_in_this_method": false}, "notes_on_the_results": {"notes": ["The remaining notes are on the crystal's structure and ground state.", "The magnetic order is undecided, since the states that were compared may fill their orbitals differently."]}, "run_times": {"this_property": ["Our DFT code, r²SCAN+rVV10 single point with Bader charges (16 atoms, 216 k-points, spin-polarised): 2.0 min on 16 vCPUs (AMD EPYC)."]}}